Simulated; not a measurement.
{"formula": "Cs2LaCuCl6", "space_group": "Fm-3m", "property": "effective masses", "method": {"name": "r²SCAN+rVV10 without spin–orbit coupling or phonons, as the bare bands' conductivity masses, averaged over each edge's carriers at 300 K", "program": "The DFT code and BoltzTraP2 26.3.1"}, "notes": ["The distance to the next band is the least at one k-point, among the states within 0.1 eV of the edge.", "A density-of-states mass gives the effective density of states at 300 K, and can lie under the conductivity mass where a band isn't parabolic.", "Spin–orbit coupling splits a degenerate valence top, and in our tests on nine cubic crystals made the holes' density-of-states mass 1.8 times lighter.", "Values are capped at 50 mₑ. A heavier mass is only rough, and the interpolation's noise can make it far too light.", "The remaining notes are on the crystal's structure and ground state.", "r²SCAN binds monovalent Cu in halides too weakly against divalent Cu and the metal, by 0.3 to 0.5 eV for each Cu atom in our tests against measurement. So it makes the real CuCl, CuBr and CuI unstable, and halides with less Cu too stable.", "r²SCAN+rVV10 puts Cu's and Ag's filled d levels too high, so such a compound's gap is typically 1 to 2 eV too narrow, and can close."], "caution": "Some of these results are doubtful; see the notes after them.", "structure": {"cell": {"a": 10.554}, "sites": [["Cs", "8c", 0.25, 0.25, 0.25], ["La", "4a", 0, 0, 0], ["Cu", "4b", 0.5, 0.5, 0.5], ["Cl", "24e", 0.2618, 0, 0]], "relaxed_in": "r²SCAN+rVV10", "starting_structure": "a calculated one from the Alexandria database"}, "values": {"electron_mass_mₑ": "over 50", "electron_density_of_states_mass_mₑ": 32, "effective_density_of_conduction_states_at_300_K_per_cm3": 4.6e+21, "conduction_bottom_at": "Γ", "distance_to_the_next_conduction_band_eV": 0.05, "hole_mass_mₑ": 2.7, "hole_density_of_states_mass_mₑ": 15, "effective_density_of_valence_states_at_300_K_per_cm3": 1.4e+21, "valence_top_at": "L", "distance_to_the_next_valence_band_eV": 0.0}, "ground_state": {"method": "r²SCAN+rVV10", "program": "dft", "energy_above_hull_meV_per_atom": 52, "magnetic_order": "none"}, "notes_on_the_results": {"notes": ["Electrons, whose edge lies at Γ: 260 mₑ in all directions. Their density-of-states mass, with all bands and valleys, is 32.2 mₑ. At the edge's own wavevector, the next band lies 0.12 eV higher. Among the states within 0.1 eV of the edge, that vertical distance falls to about 0.05 eV.", "Two bands meet at the valence top, to within 5 meV.", "A check of the slopes at some points suggests that the interpolation makes the electrons about 9% too heavy."], "on_the_method": {"known_error": "We have no test on bands as narrow as its electrons', whose masses depend strongly on the functional, and whose real carriers often hop as small polarons, while in our tests the holes' masses of nine semiconductors were 13% off HSE06's."}}, "run_times": {"this_property": ["r²SCAN+rVV10 single point with band energies, 2 runs (10 atoms, 3×3×3 k-mesh): 8 s (bands at 1 k-point) and 12 s (bands at 16 k-points) on 4 vCPUs (Intel Xeon).", "r²SCAN+rVV10 single point with band energies, 4 runs (10 atoms, 3×3×3 k-mesh): from 7 s (bands at 96 k-points) to 18 s (bands at 320 k-points) on 16 vCPUs (Intel Xeon), summing to 54 s.", "BoltzTraP2, band interpolation and Boltzmann transport (10 atoms, 12 bands, 261 irreducible k-points): 6 s on 4 vCPUs (AMD EPYC).", "Together these used 16 vCPU-minutes."]}}